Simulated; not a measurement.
{"formula": "KBS4O14", "space_group": "Cc", "property": "elastic stiffness", "method": {"name": "r²SCAN, from the stresses under strains of about 1% with the atoms relaxed, at 0 K", "program": "dft", "known_error": "In our tests of r²SCAN on semiconductors and insulators without moments, the bulk modulus was typically 6% from the measured one (167 crystals), and the shear modulus 4%, mostly too high (57)."}, "notes": ["The constants are the independent ones, in Voigt's notation, with x along a and y in the plane of a and b.", "The first three moduli are a polycrystal's, as Hill's means of Reuss's and Voigt's bounds, and they give the sound speeds and the Debye temperature. The hydrostatic bulk modulus is a single crystal's, in the limit of zero pressure. The minimum conductivity is Cahill's estimate of what vibrations alone would carry in the same solid fully disordered, at high temperature, and isn't the crystal's.", "An elastically stable crystal can still have unstable vibrations.", "The remaining notes are on the crystal's structure and ground state.", "The gap in r²SCAN is typically 20 to 30% too narrow, by our tests."], "structure": {"cell": {"a": 11.512, "b": 14.755, "c": 13.786, "beta": 94.48}, "sites": [["K", "4a", 0.0008, 0.0144, 0.0005], ["K", "4a", 0.0871, 0.4684, 0.577], ["B", "4a", 0.2594, 0.237, 0.8075], ["B", "4a", 0.3086, 0.2175, 0.295], ["S", "4a", 0.1491, 0.0799, 0.7625], ["S", "4a", 0.1815, 0.2168, 0.4501], ["S", "4a", 0.227, 0.4086, 0.8488], ["S", "4a", 0.2828, 0.1575, 0.1159], ["S", "4a", 0.3185, 0.3443, 0.1559], ["S", "4a", 0.3717, 0.3566, 0.7017], ["S", "4a", 0.3901, 0.0894, 0.8233], ["S", "4a", 0.4309, 0.2027, 0.4608], ["O", "4a", 0.053, 0.0411, 0.8059], ["O", "4a", 0.122, 0.133, 0.435], ["O", "4a", 0.133, 0.2876, 0.5032], ["O", "4a", 0.134, 0.4266, 0.7777], ["O", "4a", 0.1558, 0.1811, 0.7893], ["O", "4a", 0.1643, 0.0659, 0.6625], ["O", "4a", 0.1971, 0.1097, 0.0572], ["O", "4a", 0.2201, 0.2561, 0.3545], ["O", "4a", 0.2273, 0.4048, 0.1755], ["O", "4a", 0.2317, 0.3078, 0.8772], ["O", "4a", 0.2444, 0.4619, 0.9345], ["O", "4a", 0.2536, 0.2634, 0.0913], ["O", "4a", 0.2546, 0.1537, 0.2231], ["O", "4a", 0.2627, 0.0401, 0.8274], ["O", "4a", 0.2868, 0.2779, 0.7138], ["O", "4a", 0.3072, 0.1901, 0.5088], ["O", "4a", 0.3296, 0.4081, 0.6188], ["O", "4a", 0.3504, 0.4177, 0.799], ["O", "4a", 0.3582, 0.1863, 0.8542], ["O", "4a", 0.3657, 0.2927, 0.2471], ["O", "4a", 0.398, 0.1693, 0.3561], ["O", "4a", 0.4034, 0.1423, 0.1068], ["O", "4a", 0.4146, 0.3747, 0.1063], ["O", "4a", 0.4223, 0.0868, 0.7261], ["O", "4a", 0.4586, 0.2967, 0.4623], ["O", "4a", 0.4594, 0.0486, 0.9006], ["O", "4a", 0.4901, 0.3304, 0.7138], ["O", "4a", 0.5067, 0.1388, 0.5089]], "relaxed_in": "r²SCAN", "starting_structure": "a calculated one from the Materials Project"}, "values": {"bulk_modulus_GPa": 12.5, "shear_modulus_GPa": 6.9, "young_modulus_GPa": 17.4, "poisson_ratio": 0.27, "elastically_stable": true, "elastic_constants_GPa": {"C11": 16.8, "C12": 9.6, "C13": 6.7, "C22": 27.4, "C23": 7.2, "C33": 23.6, "C44": 6.9, "C55": 5.2, "C66": 8.7, "C15": 0.3, "C25": -0.7, "C35": 0.0, "C46": 0.5}, "density_g_per_cm3": 2.29, "hydrostatic_bulk_modulus_GPa": 12.2, "bulk_modulus_bounds_GPa": [12.2, 12.8], "shear_modulus_bounds_GPa": [6.7, 7.1], "universal_anisotropy_index": 0.39, "bulk_over_shear_modulus": 1.81, "young_moduli_along_x_y_z_GPa": [12.6, 21.2, 20.4], "linear_compressibilities_along_x_y_z_per_TPa": [40.2, 15.5, 26.2], "longitudinal_sound_speed_km_per_s": 3.08, "transverse_sound_speed_km_per_s": 1.73, "mean_sound_speed_km_per_s": 1.93, "debye_temperature_K": 235, "minimum_lattice_thermal_conductivity_W_per_m_K": 0.61}, "ground_state": {"method": "r²SCAN", "program": "dft", "energy_above_hull_meV_per_atom": 0, "magnetic_order": "none"}, "run_times": {"this_property": ["r²SCAN relaxation in a fixed cell for the elastic constants, 9 runs (80 atoms, 18 k-points): from 1.8 min (6 steps) to 7.6 min (12 steps) on 16 vCPUs, summing to 34 min."]}}